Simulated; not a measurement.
{"subject": "Diffusion of one Ni adatom at a close-packed step of Ag(100)", "series": ["Adatoms at a close-packed step of Ag(100), in which the adatom changes", "Ni adatoms at a close-packed step of metals' fcc (100) faces, in which the substrate's metal changes"], "substrate": "The cell has Ag₈₀ and one adatom, in 11.53 × 13.21 Å at 84°, and is 24.0 Å high. It was cut from the fcc crystal (a = 4.077 Å in r²SCAN+rVV10), with close-packed rows along x, and its lowest 40 atoms are held. The slab is the vicinal (9 1 1) face, whose straight steps have no kinks and lie only four or five rows apart. The clean slab was relaxed in each semilocal method, also from one random shake, which found nothing lower by over 0.02 eV. No other reconstruction was tried, whatever the real face does.", "method": {"r²SCAN+rVV10": "Plane-wave PAW in the DFT code, with a cutoff of 510 eV (the middle of a smooth one), 3 × 3 k-points centred on Γ, Gaussian smearing of 0.15 eV extrapolated to zero, and a dipole correction. Spin is collinear, with a free moment. Each site and saddle is converged to 0.03 eV/Å on DFT's own forces, and each saddle's DFT curvature along its path is negative or nearly zero, unless a doubt says otherwise. Forces had an SCF tolerance of 1e-6 eV an atom, which is looser than the default. Each energy had the default, and the program's search for lower electronic states.", "PBEsol": "Converged in the same way at its own lattice constant (-0.6%), with a cutoff of 420 eV. Its points began at r²SCAN+rVV10's, and it had no search of its own for other sites or paths.", "RPBE": "Converged in the same way at its own lattice constant (+3.3%), with a cutoff of 420 eV. Its points began at r²SCAN+rVV10's, and it had no search of its own for other sites or paths.", "search": "The learned potential PET-OMat-S v1.0.0, corrected to this case's 27 r²SCAN+rVV10 points, proposed the structures. From 19 unlike places it found 4 sites and traced 6 paths between sites, and 1 exchange with one surface atom, of which DFT followed the lowest if it came within about 0.6 eV of the hops. Every energy here is DFT's, but which sites a saddle joins, and the stability of each point in other directions, rest on that corrected potential.", "left_out": "The energies have no zero-point or thermal part, and no spin–orbit coupling. The cell is neutral, and the surface has no defects but those named."}, "known_errors": ["Against 5 measured barriers along steps, r²SCAN+rVV10's median error is 35% (0.27 eV), and against 10 measured Ehrlich–Schwoebel barriers it is 0.15 eV (120% of their mean size), with 0.68 eV the worst. PBEsol's are 39% and 136%, and RPBE's 30% and 98%. Always guessing the median measured value would err by 18% and 0.05 eV (44%), so both miss our marks. It was noticed afterwards that one measured descent probably counts from a trap at the step's brink. Counted so, r²SCAN+rVV10's median error falls to 0.10 eV (85%), which still misses. Real steps have kinks, at which descent can be easier. On flat faces, mostly of metals, r²SCAN+rVV10's barriers have a median error of 26% against 87 measurements, which misses our mark of 20%.", "Against 26 measured adsorption energies of metal atoms, nearly all on metals, r²SCAN+rVV10's median error is 26% (0.53 eV; always guessing the measured median gives 15%), and it binds too strongly in 21. That misses our mark of 10%.", "A harder search from other starts, begun on another potential, was made for 7 random cases of this sort (1 slower one had not ended, and may do worse). It changed none of 27 barriers by over 0.03 eV, and 1 more had a value in only one of the searches. Rearranged structures are only met by chance, and it met one over 0.1 eV below the usual search's lowest in none of those cases.", "In 4 random cases at steps, one more layer with a finer k-mesh and more vacuum changed barriers by a mean of 0.02 eV (4% of their mean size) and at most 0.05 eV, and adsorption energies by a mean of 0.01 eV (1% or less of their mean size) and at most 0.01 eV. It changed one case's Ehrlich–Schwoebel barriers by more, from +0.09 to -0.06 eV by a hop, and from -0.07 to -0.16 by exchange. Wider terraces weren't tried. "], "meanings": "An adsorption energy is from the clean slab and the free atom, and is negative where the atom binds. The terrace's hop runs along the step, between the first and second rows behind the edge's own. A barrier for descending counts from the lowest site at the brink, or from the terrace's if the brink has none. An Ehrlich–Schwoebel barrier is the descent's saddle less that of the terrace's hop. In an exchange the adatom takes the place of an atom of the edge, and pushes it out to the step's foot. Exchange on the terrace and along the foot isn't covered, though on some (100) faces it is the terrace's easier move.", "doubts": ["Some of these results are doubtful; see the notes after them."], "energies_eV": {"barrier for hopping on the terrace": {"r²SCAN+rVV10": 0.695, "PBEsol": 0.93, "RPBE": 0.729}, "barrier for hopping along the step's foot": {"r²SCAN+rVV10": 0.454, "PBEsol": 0.585, "RPBE": 0.466}, "barrier for descending by a hop": {"r²SCAN+rVV10": 0.88, "PBEsol": 1.211, "RPBE": 0.841}, "Ehrlich–Schwoebel barrier, by a hop": {"r²SCAN+rVV10": 0.232, "PBEsol": 0.303, "RPBE": 0.128}, "barrier for descending by exchange": {"r²SCAN+rVV10": 0.318, "PBEsol": 0.311, "RPBE": 0.208}, "Ehrlich–Schwoebel barrier, by exchange": {"r²SCAN+rVV10": -0.329, "PBEsol": -0.596, "RPBE": -0.506}, "energy at the step's foot, from the terrace": {"r²SCAN+rVV10": -0.337, "PBEsol": -0.382, "RPBE": -0.263}, "adsorption energy at the step's foot": {"r²SCAN+rVV10": -3.281, "PBEsol": -3.921, "RPBE": -2.654}}, "not_found": ["The adsorption energy in the rearranged structure isn't given in r²SCAN+rVV10, as a structure that it uses has a whole endless row of the surface slid along, which only so small a cell allows."], "agreement_between_methods": ["The barrier for hopping along the step's foot spans 0.131 eV among these 3 methods, or 26% of their mean size.", "The adsorption energy at the step's foot spans 1.267 eV among these 3 methods, or 39% of their mean size.", "Of descent by a hop and descent by exchange, descent by exchange is lower in r²SCAN+rVV10, PBEsol and RPBE.", "They agree on the sign of each energy that more than one of them gives."], "rates_per_second": {"about": "At 25, 100, 250 and 400 °C, for crossing one copy of that saddle from the site that its barrier counts from, by transition-state theory with no tunnelling or recrossing. Every method takes r²SCAN+rVV10's prefactors, which treat the adatom alone, on a held slab, as a quantum harmonic oscillator. The prefactors haven't been checked against measurements, and an error of 0.1 eV in a barrier changes a rate 49-fold at 25 °C and 5.6-fold at 400 °C.", "hopping on the terrace": {"prefactor": "4.1e12, 4.1e12, 4.1e12, 4.1e12 (from vibrations of 4.2, 4.3 and 4.4 THz at the site, and 3.7 and 5.2 THz across the saddle)", "r²SCAN+rVV10": "7.4e0, 1.7e3, 8.3e5, 2.6e7", "PBEsol": "7.9e-4, 1.1e0, 4.5e3, 4.5e5", "RPBE": "2.0e0, 5.9e2, 3.9e5, 1.4e7", "fastest_over_slowest": "9.4e3, 1.5e3, 1.8e2, 57"}, "hopping along the step's foot": {"prefactor": "4.4e12, 4.4e12, 4.4e12, 4.4e12 (from vibrations of 3.9, 4.0 and 4.7 THz at the site, and 3.2 and 5.3 THz across the saddle)", "r²SCAN+rVV10": "9.4e4, 3.2e6, 1.9e8, 1.7e9", "PBEsol": "5.7e2, 5.5e4, 1.0e7, 1.8e8", "RPBE": "5.9e4, 2.2e6, 1.4e8, 1.4e9", "fastest_over_slowest": "1.6e2, 59, 18, 9.6"}, "descending by a hop": {"prefactor": "4.4e12, 4.4e12, 4.4e12, 4.4e12 (from vibrations of 4.3, 4.4 and 4.4 THz at the site, and 3.7 and 5.2 THz across the saddle)", "r²SCAN+rVV10": "5.9e-3, 5.7e0, 1.5e4, 1.1e6", "PBEsol": "1.5e-8, 1.9e-4, 9.4e0, 3.7e3", "RPBE": "2.7e-2, 1.9e1, 3.5e4, 2.2e6", "fastest_over_slowest": "1.8e6, 9.9e4, 3.7e3, 5.9e2"}, "descending by exchange": {"prefactor": "4.1e12, 4.1e12, 4.1e12, 4.1e12 (assumed to be that for hopping on the terrace, so these rates may be tenfold off or more)", "r²SCAN+rVV10": "1.7e7, 2.1e8, 3.5e9, 1.7e10", "PBEsol": "2.3e7, 2.6e8, 4.1e9, 1.9e10", "RPBE": "1.3e9, 6.4e9, 4.1e10, 1.1e11", "fastest_over_slowest": "72, 31, 11, 6.7"}}, "sites_and_saddles_in_r²SCAN+rVV10": {"terrace site": {"nearest_neighbours_A": "1 Ag at 2.54, 3 Ag at 2.55", "distance_beyond_the_edge's_row_A": -4.28, "height_over_the_edge's_row_A": 1.54, "most_displaced_atom_of_the_slab": "Ag, by 0.07 Å", "adatom's_Bader_charge_e": 0.1, "adatom's_Hirshfeld_moment_muB": 1.05, "cell's_moment_muB": 1.05, "change_in_the_work_function_eV": -0.02, "atoms_around_the_adatom_A": "Ni 0.00 0.00 0.00; Ag -1.48 -1.22 -1.66; Ag -1.47 1.68 -1.22; Ag 1.49 -1.22 -1.66; Ag 1.50 1.68 -1.21; Ag 0.01 0.56 -3.43"}, "saddle on the terrace": {"energy_over_the_terrace_site_eV": 0.695, "nearest_neighbours_A": "1 Ag at 2.47, 1 Ag at 2.48", "distance_beyond_the_edge's_row_A": -4.26, "height_over_the_edge's_row_A": 2.0, "most_displaced_atom_of_the_slab": "Ag, by 0.09 Å", "adatom's_Bader_charge_e": 0.08, "adatom's_Hirshfeld_moment_muB": 1.18, "cell's_moment_muB": 1.15, "change_in_the_work_function_eV": -0.08, "adatom's_rough_share_of_the_motion_along_the_path": 0.95, "atoms_around_the_adatom_A": "Ni 0.00 0.00 0.00; Ag 0.00 1.77 -1.72; Ag 0.00 -1.19 -2.17; Ag 2.86 1.68 -1.66; Ag -2.86 -1.12 -2.10; Ag -2.87 1.69 -1.67; Ag 2.87 -1.13 -2.11"}, "site at the brink": {"energy_over_the_terrace_site_eV": 0.047, "nearest_neighbours_A": "2 Ag at 2.54, 2 Ag at 2.55", "distance_beyond_the_edge's_row_A": -1.4, "height_over_the_edge's_row_A": 1.48, "most_displaced_atom_of_the_slab": "Ag, by 0.07 Å", "adatom's_Bader_charge_e": 0.1, "adatom's_Hirshfeld_moment_muB": 1.02, "cell's_moment_muB": 1.03, "change_in_the_work_function_eV": -0.03, "atoms_around_the_adatom_A": "Ni 0.00 0.00 0.00; Ag -1.49 -1.27 -1.61; Ag 1.49 -1.27 -1.61; Ag 1.48 1.67 -1.23; Ag -1.48 1.67 -1.23; Ag 0.00 0.54 -3.37"}, "saddle of the descent by a hop": {"energy_over_the_terrace_site_eV": 0.927, "nearest_neighbours_A": "2 Ag at 2.48", "distance_beyond_the_edge's_row_A": 0.57, "height_over_the_edge's_row_A": 1.9, "most_displaced_atom_of_the_slab": "Ag, by 0.05 Å", "adatom's_Bader_charge_e": 0.07, "adatom's_Hirshfeld_moment_muB": 1.21, "cell's_moment_muB": 1.19, "change_in_the_work_function_eV": -0.12, "adatom's_rough_share_of_the_motion_along_the_path": 0.98, "atoms_around_the_adatom_A": "Ni 0.00 0.00 0.00; Ag 1.49 -0.26 -1.96; Ag -1.49 -0.27 -1.96; Ag 0.00 1.57 -3.58; Ag 1.44 -3.09 -2.35; Ag -1.45 -3.09 -2.35"}, "saddle of the descent by exchange": {"energy_over_the_terrace_site_eV": 0.366, "nearest_neighbours_A": "1 Ag at 2.45, 1 Ag at 2.47, 1 Ag at 2.51, 1 Ag at 2.62, 1 Ag at 2.66", "distance_beyond_the_edge's_row_A": -1.13, "height_over_the_edge's_row_A": 0.73, "most_displaced_atom_of_the_slab": "Ag, by 1.07 Å, with its neighbours 1 Ni at 2.47, 1 Ag at 2.68, 1 Ag at 2.75, 1 Ag at 2.86 Å", "adatom's_Bader_charge_e": 0.11, "adatom's_Hirshfeld_moment_muB": 1.0, "cell's_moment_muB": 0.95, "change_in_the_work_function_eV": 0.03, "adatom's_rough_share_of_the_motion_along_the_path": 0.49, "atoms_around_the_adatom_A": "Ni 0.00 0.00 0.00; Ag -1.13 -1.97 -0.90; Ag -1.10 2.21 -0.15; Ag 2.05 1.36 -0.52; Ag 1.88 -1.60 -0.87; Ag 0.47 0.15 -2.61; Ag -2.31 0.16 -2.58; Ag 0.51 3.02 -2.23; Ag -3.78 1.30 -0.53; Ag 0.46 -2.71 -3.12"}, "site at the step's foot": {"energy_over_the_terrace_site_eV": -0.337, "nearest_neighbours_A": "2 Ag at 2.54, 1 Ag at 2.62, 1 Ag at 2.63, 1 Ag at 2.72", "distance_beyond_the_edge's_row_A": 2.83, "height_over_the_edge's_row_A": -0.39, "most_displaced_atom_of_the_slab": "Ag, by 0.14 Å", "adatom's_Bader_charge_e": 0.11, "adatom's_Hirshfeld_moment_muB": 1.01, "cell's_moment_muB": 1.0, "change_in_the_work_function_eV": 0.0, "atoms_around_the_adatom_A": "Ni 0.00 0.00 0.00; Ag 1.52 -1.04 -1.75; Ag -1.52 -1.05 -1.75; Ag -1.45 1.80 -1.25; Ag 1.45 1.81 -1.23; Ag 0.00 -2.72 -0.04; Ag 0.00 0.67 -3.51; Ag -2.88 -2.85 -0.04; Ag 2.89 -2.85 -0.04"}, "saddle along the step's foot": {"energy_over_the_terrace_site_eV": 0.117, "nearest_neighbours_A": "1 Ag at 2.44, 1 Ag at 2.70, 1 Ag at 2.71, 1 Ag at 2.72", "distance_beyond_the_edge's_row_A": 2.44, "height_over_the_edge's_row_A": 0.11, "most_displaced_atom_of_the_slab": "Ag, by 0.26 Å", "adatom's_Bader_charge_e": 0.11, "adatom's_Hirshfeld_moment_muB": 1.09, "cell's_moment_muB": 1.06, "change_in_the_work_function_eV": -0.02, "adatom's_rough_share_of_the_motion_along_the_path": 0.87, "atoms_around_the_adatom_A": "Ni 0.00 0.00 0.00; Ag 0.01 -0.62 -2.36; Ag 0.00 2.17 -1.62; Ag -1.40 -2.28 -0.45; Ag 1.42 -2.27 -0.45; Ag -2.87 -0.52 -2.09; Ag 2.89 -0.52 -2.10; Ag -2.87 2.28 -1.71; Ag 2.88 2.29 -1.71"}, "rearranged structure": {"energy_over_the_terrace_site_eV": -0.461, "nearest_neighbours_A": "2 Ag at 2.65, 2 Ag at 2.69, 1 Ag at 2.71, 1 Ag at 2.78, 1 Ag at 2.79, 1 Ag at 2.80", "distance_beyond_the_edge's_row_A": 0.05, "height_over_the_edge's_row_A": -0.28, "most_displaced_atom_of_the_slab": "Ag, by 2.91 Å, with its neighbours 1 Ni at 2.71, 1 Ag at 2.71, 1 Ag at 2.72, 1 Ag at 2.86, 1 Ag at 2.87 Å", "adatom's_Bader_charge_e": 0.1, "adatom's_Hirshfeld_moment_muB": 0.95, "cell's_moment_muB": 0.93, "change_in_the_work_function_eV": -0.04, "atoms_around_the_adatom_A": "Ni 0.00 0.00 0.00; Ag 1.44 -1.15 -1.91; Ag -1.44 -1.15 -1.91; Ag -1.49 1.72 -1.44; Ag 1.49 1.72 -1.44; Ag 0.00 2.63 0.64; Ag 0.00 -2.78 -0.11; Ag 2.78 -0.08 0.28; Ag -2.78 -0.08 0.27; Ag 0.00 0.61 -3.67; Ag 2.88 -2.90 -0.12; Ag -2.88 -2.91 -0.12"}}, "clean_surface": {"work_function_eV": {"r²SCAN+rVV10": 4.22, "PBEsol": 4.33, "RPBE": 3.98}}, "free_atom": {"moment_muB": {"r²SCAN+rVV10": 2.0, "PBEsol": 2.0, "RPBE": 2.0}}, "notes_on_the_results": {"doubts": ["The search met a structure in which the atom has gone beneath the surface, or displaced or reacted with its atoms, and which is 0.12 eV lower in r²SCAN+rVV10. So any barriers are those of a metastable adatom, and the barrier to that structure, which wasn't calculated, may be lower.", "The methods give the adatom unlike spins at its lowest site, with 1.0 μB in r²SCAN+rVV10, 0.0 μB in PBEsol and 0.4 μB in RPBE."]}, "run_times": ["r²SCAN+rVV10 relaxation of a bulk metal in the DFT code (1 atoms): 8 s on 8 vCPUs (AMD EPYC).", "r²SCAN+rVV10 relaxation of a clean slab (80 atoms): 482 s on 16 vCPUs (AMD EPYC).", "search for sites and paths on the learned potential PET-OMat-S v1.0.0 (81 atoms): 226 s on 8 vCPUs (AMD EPYC).", "r²SCAN+rVV10 single points that steer the search in the DFT code, 7 runs (81 atoms): 21 to 68 s each on one H100.", "search for sites and paths on the learned potential PET-OMat-S v1.0.0, corrected to the DFT points so far, 2 runs (81 atoms): 237 to 349 s each on 8 vCPUs (AMD EPYC).", "r²SCAN+rVV10 points that settle a minimum, and its search for lower states, in the DFT code, 4 runs (81 atoms): 59 to 93 s each on one H100.", "r²SCAN+rVV10 points that settle a saddle, and its search for lower states, in the DFT code, 4 runs (81 atoms): 85 to 192 s each on one H100.", "r²SCAN+rVV10 single point of a clean slab, with the search for lower states, in the DFT code (80 atoms): 968 s on 16 vCPUs (AMD EPYC).", "r²SCAN+rVV10 states of a free atom in the DFT code (1 atoms): 150 s on 8 vCPUs (AMD EPYC).", "r²SCAN+rVV10 single points for the adatom's vibrations in the DFT code, 6 runs (81 atoms): 76 to 214 s each on one H100.", "PBEsol relaxation of a bulk metal in the DFT code (1 atoms): 8 s on 8 vCPUs (AMD EPYC).", "PBEsol relaxation of a clean slab, 2 runs (80 atoms): 33 to 220 s each on 16 vCPUs (AMD EPYC).", "PBEsol single point of a clean slab, with the search for lower states, in the DFT code (80 atoms): 230 s on 16 vCPUs (AMD EPYC).", "PBEsol states of a free atom in the DFT code (1 atoms): 58 s on 8 vCPUs (AMD EPYC).", "PBEsol points that settle a minimum, and its search for lower states, in the DFT code, 3 runs (81 atoms): 35 to 49 s each on one H100.", "PBEsol points that settle a saddle, and its search for lower states, in the DFT code, 4 runs (81 atoms): 42 to 59 s each on one H100.", "RPBE relaxation of a bulk metal in the DFT code (1 atoms): 8 s on 8 vCPUs (AMD EPYC).", "RPBE relaxation of a clean slab, 2 runs (80 atoms): 33 to 305 s each on 16 vCPUs (AMD EPYC).", "RPBE single point of a clean slab, with the search for lower states, in the DFT code (80 atoms): 247 s on 16 vCPUs (AMD EPYC).", "RPBE states of a free atom in the DFT code (1 atoms): 18 s on 8 vCPUs (AMD EPYC).", "RPBE points that settle a minimum, and its search for lower states, in the DFT code, 3 runs (81 atoms): 37 to 53 s each on one H100.", "RPBE points that settle a saddle, and its search for lower states, in the DFT code, 4 runs (81 atoms): 43 to 110 s each on one H100."]}